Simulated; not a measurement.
{"formula": "Sc2HfIr9", "space_group": "P4/mmm", "property": "Mössbauer parameters", "of": {"nucleus": "193Ir"}, "method": {"name": "r²SCAN", "program": "dft", "known_error": "These runs use's own PAW data, which differ from the ground state's."}, "notes": ["Spin–orbit coupling is left out, which can move the gradients at and beside Hf and Ir. In our tests it moved some heavy elements' by next to nothing, and Bi's in Bi₂Se₃ by over half."], "caution": "Some of these results are doubtful; see the notes after them.", "structure": {"cell": {"a": 3.93, "c": 11.758}, "sites": [["Sc", "2g", 0, 0, 0.3339], ["Hf", "1a", 0, 0, 0], ["Ir", "1c", 0.5, 0.5, 0], ["Ir", "2e", 0, 0.5, 0.5], ["Ir", "2h", 0.5, 0.5, 0.3339], ["Ir", "4i", 0, 0.5, 0.1671]], "relaxed_in": "r²SCAN", "starting_structure": "a guess, made by putting other elements into another crystal's structure, and relaxing or resizing it with learned potentials"}, "values": {"sites": {"Ir1": {"isomer_shift_mm_per_s": 0.59, "quadrupole_splitting_mm_per_s": -0.56, "Vzz_1e21_V_per_m2": -3.6, "asymmetry": 0, "Vzz_axis": "along c"}, "Ir2": {"isomer_shift_mm_per_s": 0.67, "quadrupole_splitting_mm_per_s": -1.3, "Vzz_1e21_V_per_m2": -8.38, "asymmetry": 0.13, "Vzz_axis": "at right angles to c"}, "Ir3": {"isomer_shift_mm_per_s": 0.66, "quadrupole_splitting_mm_per_s": -1.06, "Vzz_1e21_V_per_m2": -6.84, "asymmetry": 0, "Vzz_axis": "along c"}, "Ir4": {"isomer_shift_mm_per_s": 0.61, "quadrupole_splitting_mm_per_s": -0.79, "Vzz_1e21_V_per_m2": -5.13, "asymmetry": 0.07, "Vzz_axis": "at right angles to c"}}, "mean_isomer_shift_mm_per_s": 0.63}, "ground_state": {"method": "r²SCAN", "program": "dft", "energy_above_hull_meV_per_atom": 11, "magnetic_order": "none"}, "notes_on_the_results": {"notes": ["The parameters are for atoms at rest. Velocities are for the γ ray of 73 keV. The splitting has the sign of eQVzz, for the ground level's tabulated quadrupole moment Q of +751 mb (Stone, IAEA, INDC(NDS)-0833, 2021). A site's number counts its element's sites in the structure's order.", "At Ir4, a coarser mesh of k-points changes the quadrupole splitting by 0.07 mm/s.", "By Löwdin's projections in the DFT code, Ir2's d orbitals hold 7.97 electrons, and dxy + dx²−y² − (dxz + dyz)/2 − dz² is +0.15, with z along the axis of Vzz; Ir3's d orbitals hold 7.97 electrons, and dxy + dx²−y² − (dxz + dyz)/2 − dz² is +0.15, with z along the axis of Vzz; Ir4's d orbitals hold 7.95 electrons, and dxy + dx²−y² − (dxz + dyz)/2 − dz² is +0.12, with z along the axis of Vzz. These counts move charge from anions to cations, so they compare only between sites with like neighbours, and to about 0.03 electron. A positive imbalance makes Vzz more positive, but uneven p orbitals, which aren't counted, often outweigh it.", "The isomer shift is against Ir metal, from the density at the nucleus by a straight line that is fitted to the measured shifts of 7 sites. So few sites make the known error itself unsure, and five of them are complex ions, which we calculated in salts of our own choice."]}, "run_times": {"this_property": ["r²SCAN single point with electric field gradients (12 atoms, 1,014 k-points): 34 s on 4 vCPUs (Intel Xeon).", "r²SCAN single point with electric field gradients on a coarser k-mesh as a check (12 atoms, 486 k-points): 51 s on 4 vCPUs (Intel Xeon).", "r²SCAN single point (12 atoms, 486 k-points): 20 s on 4 vCPUs (AMD EPYC).", "Together these used 7.0 vCPU-minutes."]}}